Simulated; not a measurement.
{"formula": "Cs2NpSe3", "space_group": "C2/m", "property": "electric field gradients and quadrupole couplings", "method": {"name": "r²SCAN+rVV10", "program": "dft", "known_error": "In our tests on 74 crystals, none a known magnet or with a U, 83 quadrupole couplings lay typically 10% from the measured ones, but small ones can be far off, and in four salts with nearly degenerate d orbitals Fe's Mössbauer splittings were mostly 1.6 to 3 times too large."}, "notes": ["The gradients are for atoms at rest. Vzz is the tensor's principal value of largest size. A coupling is the size of eQVzz/h, for the isotope's tabulated quadrupole moment Q (Stone, IAEA, INDC(NDS)-0833, 2021). A site's number counts its element's sites in the structure's order.", "Spin–orbit coupling is left out, which can move the gradients at and beside Np. In our tests it moved some heavy elements' by next to nothing, and Bi's in Bi₂Se₃ by over half.", "The remaining notes are on the crystal's structure and ground state.", "A partly filled 5f shell has several states in r²SCAN, and a calculation can end in one that is up to 0.1 eV per atom above the lowest, with another gap and another ranking of the magnetic orders.", "The ground state's moments on neptunium are the spins alone, without the orbital moments that spin–orbit coupling brings. The real moments on neptunium, and their order, may be quite different, or they may vanish.", "r²SCAN puts the filled 5f levels of neptunium too high and the empty ones too low, so the real gap may be much wider than r²SCAN's.", "With spin–orbit coupling a gap in r²SCAN+rVV10 is usually too narrow, so it needn't be nearer the real one than the gap without.", "r²SCAN+rVV10 can choose the wrong magnetic order, or give one to a crystal that really has none."], "caution": "Some of these results are doubtful; see the notes after them.", "values": {"sites": {"Cs1": {"Vzz_1e21_V_per_m2": -16.6, "asymmetry": 0.42, "Vzz_axis": "at 17° to its shortest bond (to Se)", "isotope": "133Cs", "quadrupole_coupling_size_MHz": 1.38, "highest_NQR_line_MHz": 0.29}, "Cs2": {"Vzz_1e21_V_per_m2": 11.1, "asymmetry": 0.22, "Vzz_axis": "at 64° to its shortest bond (to Se)", "isotope": "133Cs", "quadrupole_coupling_size_MHz": 0.918, "highest_NQR_line_MHz": 0.196}, "Cs3": {"Vzz_1e21_V_per_m2": -13.0, "asymmetry": 0.2, "Vzz_axis": "at 38° to its shortest bond (to Se)", "isotope": "133Cs", "quadrupole_coupling_size_MHz": 1.08, "highest_NQR_line_MHz": 0.229}, "Np": {"Vzz_1e21_V_per_m2": null}, "Se1": {"Vzz_1e21_V_per_m2": -4.92, "asymmetry": 0.66}, "Se2": {"Vzz_1e21_V_per_m2": -4.65, "asymmetry": 0.44}}}, "structure": {"cell": {"a": 7.776, "b": 13.391, "c": 8.697, "beta": 107.53}, "sites": [["Cs", "2a", 0, 0, 0], ["Cs", "2d", 0, 0.5, 0.5], ["Cs", "4g", 0, 0.3538, 0], ["Np", "4h", 0, 0.1682, 0.5], ["Se", "4i", 0.1719, 0, 0.6871], ["Se", "8j", 0.2347, 0.1975, 0.3037]], "relaxed_in": "r²SCAN+rVV10", "starting_structure": "a guess, made by putting other elements into another crystal's structure, and relaxing or resizing it with learned potentials"}, "ground_state": {"method": "r²SCAN+rVV10", "program": "dft", "energy_above_hull_meV_per_atom": 0, "magnetic_order": "antiferromagnetic"}, "notes_on_the_results": {"notes": ["In 10²¹ V/m², Vzz comes out as −2.71 (asymmetry 0.89) at Np. That isn't given as a value, since the f shell may be partly filled, and this calculation can't be relied on for which of its orbitals are filled.", "The gradients are those of the magnetic state, whose order, uneven filling of the orbitals or slight distortion can give a site a gradient or an asymmetry that the structure's symmetry forbids. Where it makes a site's atoms differ, the largest is given. Vzz runs from −4.65 to −4.36 at Se2. An NQR line leaves out the hyperfine field of that order, which would split it.", "Where the asymmetry is near 1, Vzz's sign and axis say little.", "The remaining notes are on the crystal's structure and ground state.", "The ground state's band edges weren't searched for again with spin–orbit coupling, so its gap with that may be too wide."]}, "run_times": {"this_property": ["r²SCAN+rVV10 single point with electric field gradients (24 atoms, 64 k-points, spin-polarised): 5.5 min on 16 vCPUs (Intel Xeon)."]}}